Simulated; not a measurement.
{"property": "capture of carriers at a defect's level", "host": "α-Al₂O₃", "formula": "Al2O3", "space_group": "R-3c", "defect": "an interstitial Co", "symbol": "Co_i", "level": "(+2/+1)", "series": ["Capture at the levels of Co_i in α-Al₂O₃", "Capture at the (+2/+1) level of Co_i in α-Al₂O₃, alone and with a neighbouring defect", "Capture at the (+2/+1) level of interstitials in α-Al₂O₃", "Capture at the (+2/+1) level of interstitial Co, in several hosts"], "method": "Every value is calculated by DFT, and not measured, in our plane-wave PAW DFT code. Each is under its method's name: the screened hybrid HSE06; DD-r²SCAN, which is r²SCAN with a share of 1/ε∞ = 0.322 of unscreened exact exchange; the middle-range hybrid HISS; or plain r²SCAN, whose gap is too narrow. The cell has 190 sites, on r²SCAN's lattice, with one mean-value k-point and smooth cutoffs centred on 510 eV (HSE06 and HISS) and 540 eV (DD-r²SCAN and r²SCAN). Each charge's start came from a search of many sites, shapes and spins in r²SCAN and HSE06. HSE06 relaxed those starts. To find two states that a downhill path joins, one charge's structure is then given the other charge and relaxed. Each method relaxed both states at those spins, and followed each along the line through the minima, with closed shells kept unpolarised. Lower electronic states were searched for at both minima's structures, and not at the other points. The points take a looser SCF tolerance than the default, which moved a test's energy by under 0.2 meV. Where the carrier leaves its orbital on the defect, the difference of the two curves is extended as a straight line. Levels have Kumagai and Oba's correction (Phys. Rev. B 89, 195205), and count from that method's own band edges. The ions beyond the cell are added, as a second vibration that a point charge displaces, to the relaxation energies, Huang–Rhys factors, light, barriers and cross-sections. Cross-sections follow Alkauskas, Yan and Van de Walle (Phys. Rev. B 90, 075202), on each method's anharmonic curves. All take HSE06's electron–phonon coupling with the bands within 26 meV of the edge, uncorrected for the cell's charge, and a point charge's Sommerfeld factor at HSE06's harmonic mean mass. That analysis is by our own code. There is no spin–orbit coupling, dispersion term, vibrational entropy or narrowing of the gap by vibrations.", "lab_check": {"result": "This kind missed most of the marks that were set before it was compared with measurements. Only its levels passed. The figures are HSE06's, mostly for Si, Ge and GaN, and no gate oxide or silicon nitride was checked.", "levels": "Passed in HSE06 and DD-r²SCAN, and missed in the other two. 55 of 57 were found, and missed by 0.13 eV on average (10% of the gap), and by up to 0.67. DD-r²SCAN's missed by 0.13, HISS's by 0.18 and r²SCAN's by 0.28. Differences within a host missed by 0.14 eV, which is 90% of their mean size, though those over 0.2 eV had the right sign in 93% of pairs. The only three in oxides (Ga₂O₃ and ZnO) were all about 0.4 eV too shallow (34 to 71% of their depth). HSE06's gaps of GaN and AlN are 8% too narrow, and the other hybrids' 5 to 16% too wide. Oxides' gaps may be further off.", "relaxation_energies": "Missed. 20 were too large by 0.17 eV on average (53% of the measured mean), as an offset and not a factor, and the other hybrids' were larger still. In GaN about 0.07 eV of that comes from how the measured ones are defined. Changes within a host were good to 28%, and those over 0.1 eV had the right sign in 96% of pairs. Ten phonon energies were 37% too low, largely as they leave out the ions beyond the cell.", "light": "Missed. All 16 energies were too low, by 0.45 eV on average (17%; DD-r²SCAN's missed by 12% and HISS's by 11%) and by up to 1.3 in ZnO, though changes over 0.2 eV within a host all had the right sign. Ten widths in GaN were within 11% on average, but their order was unreliable.", "cross_sections": "Missed badly. 30 of 44 got a value. The 16 that release under three times their relaxation energy were off by a median factor of 10, and by up to 10⁵. The other 14 were off by a median factor of about 6,000, and by up to 10¹⁰ or more, nearly all too low, as were all 7 at attractive centres.", "barriers": "Missed. The cross-sections' own had a value for only 11, which missed by 0.02 eV on average, or as much as their size. Of the 16 classical barriers on the curves, 8 were under 0.1 eV, and the rest were 0.12 to 2.3 eV. So a high barrier or a small cross-section here doesn't show that the real capture is slow."}, "known_error": "A random sample, of 69 levels of 25 defects, was repeated in HSE06 in a cell about twice as large, at one k-point. In gaps over 2 eV the levels moved by 0.3% of the gap on average, the relaxation energies by 1.5% of their mean and the barriers by 5% of theirs. In narrower gaps those were 1.3%, 7% and 27%, the last mostly in a few cases. Cross-sections typically moved under twofold, but at worst by over 10⁵ (in Ge). By the later, fuller set of those repeats, about one in nine distances between the minima, and one in seven Huang–Rhys factors, moved by 10% or more. Searching 26 crossings in all coordinates changed their barriers by about 20% of their mean, and lowered 5 by over 0.1 eV. In a small cell, VASP's HSE06 repeated 172 sums of the two relaxation energies to 0.3% of their mean in the wider gaps, and to 0.5% in the narrower. In one more it ended in another electronic state, and was 55% higher. A barrier that rests on an extended curve is rough. Searching 47 defects again, with three times the random moves, found a state that was over 0.1 eV lower at 5 of their 154 stable charges (3%), all in oxides.", "definitions": "Q is the mass-weighted distance along the straight line from the higher charge's minimum (x = 0) to the lower's (x = 1). A charge's relaxation energy is its energy at the other's structure above its own minimum. Its phonon energy is from the cell's curvature along Q about that minimum, and its Huang–Rhys factor counts the phonons in its relaxation. A barrier on the curves is the least classical energy at which the two states meet, with the carrier at its band's edge. Tunnelling or a crossing off the line can make a real activation energy far lower, and a repulsive centre's field adds to it. Marcus's is (released − λ)²/4λ, for the mean relaxation energy λ, where the two are within twofold. A capture is inverted if it releases more than the final charge's relaxation energy. Light's energies are vertical ones, between the level and that band's edge. They're given where they lie in the gap and both charges keep the carrier on the defect, and don't show that it glows. A width is at half height, for a Gaussian. It takes one vibration along the line for all those in the cell, and so is narrower than they would give wherever soft and stiff ones both take part. A cross-section is for direct capture by many phonons alone, into one final structure, and is the coefficient over √(3kT/m), with the density-of-states mass. It leaves out capture through excited or hydrogen-like states, other vibrations, Auger capture and light, so a real one can be far larger. The carrier is taken to be in its band, though many oxides trap holes by themselves. A host's atom between the sites, with an empty site beside it, has sometimes just swung aside by about 1 Å, with its bonds whole. A small v is a vacancy.", "band_gap_eV": {"HSE06": 8.11, "DD-r²SCAN": 10.15, "HISS": 9.45, "r²SCAN": 7.15}, "level_above_valence_band_eV": {"HSE06": 3.58, "DD-r²SCAN": 4.9, "HISS": 4.23, "r²SCAN": 2.6}, "distance_between_the_minima_u½Å": {"HSE06": 1.1, "DD-r²SCAN": 1.13, "HISS": 1.11, "r²SCAN": 1.06}, "longest_move_of_an_atom_Å": {"HSE06": 0.08, "DD-r²SCAN": 0.08, "HISS": 0.08, "r²SCAN": 0.08}, "part_of_each_relaxation_energy_from_ions_beyond_the_cell_eV": 0.39, "states": [{"charge": 2, "net_spin_μB": 3, "structure_in_HSE06": "One Co lies between the sites, with 6 O at 1.98 to 1.99 Å and 2 Al at 2.25 Å.", "relaxation_energy_eV": {"HSE06": 1.25, "DD-r²SCAN": 1.34, "HISS": 1.33, "r²SCAN": 1.2}, "phonon_energy_meV": {"HSE06": 78, "DD-r²SCAN": 79, "HISS": 79, "r²SCAN": 77}, "Huang_Rhys_factor": {"HSE06": 15.0, "DD-r²SCAN": 16.0, "HISS": 15.0, "r²SCAN": 14.0}}, {"charge": 1, "net_spin_μB": 2, "structure_in_HSE06": "One Co lies between the sites, with 6 O at 2.05 Å and 2 Al at 2.18 Å.", "relaxation_energy_eV": {"HSE06": 1.24, "DD-r²SCAN": 1.32, "HISS": 1.32, "r²SCAN": 1.2}, "phonon_energy_meV": {"HSE06": 77, "DD-r²SCAN": 78, "HISS": 79, "r²SCAN": 78}, "Huang_Rhys_factor": {"HSE06": 15.0, "DD-r²SCAN": 15.0, "HISS": 15.0, "r²SCAN": 14.0}}], "electron_capture": {"reaction": "Co_i(+2) + e⁻ → Co_i(+1)", "centre": "attractive", "energy_released_eV": {"HSE06": 4.53, "DD-r²SCAN": 5.25, "HISS": 5.22, "r²SCAN": 4.55}, "barrier_on_the_curves_eV": {"DD-r²SCAN": "over 2.5", "HISS": "over 2.5", "r²SCAN": "over 2.5"}, "Marcus's_barrier_eV": {"HSE06": 2.15, "DD-r²SCAN": "over 2.5", "HISS": "over 2.5", "r²SCAN": 2.35}, "emitted_light_eV": {"HSE06": 3.29, "DD-r²SCAN": 3.93, "HISS": 3.9, "r²SCAN": 3.36}, "its_width_at_0_K_eV": {"HSE06": 0.77, "DD-r²SCAN": 0.79, "HISS": 0.79, "r²SCAN": 0.76}, "absorbed_light_that_frees_the_carrier_eV": {"HSE06": 5.78, "DD-r²SCAN": 6.59, "HISS": 6.54, "r²SCAN": 5.75}, "doubts_on_the_cross_section": "In HSE06 the capture releases over three times its relaxation energy, where one vibration gives far too little, and other routes usually take over. The coupling is that of one of several orbitals of nearly the same energy, so the carrier's own may differ. An attractive centre often captures much faster through its hydrogen-like states.", "direct_multiphonon_cross_section_at_300_K_cm²": {"HSE06": "under 1e-24", "DD-r²SCAN": "under 1e-24", "HISS": "under 1e-24", "r²SCAN": "under 1e-24"}}, "hole_capture": {"reaction": "Co_i(+1) + h⁺ → Co_i(+2)", "centre": "repulsive", "energy_released_eV": {"HSE06": 3.58, "DD-r²SCAN": 4.9, "HISS": 4.23, "r²SCAN": 2.6}, "Marcus's_barrier_eV": {"HSE06": 1.09, "DD-r²SCAN": 2.4, "HISS": 1.6, "r²SCAN": 0.41}, "emitted_light_eV": {"HSE06": 2.33, "DD-r²SCAN": 3.56, "HISS": 2.9, "r²SCAN": 1.4}, "its_width_at_0_K_eV": {"HSE06": 0.78, "DD-r²SCAN": 0.8, "HISS": 0.8, "r²SCAN": 0.76}, "absorbed_light_that_frees_the_carrier_eV": {"HSE06": 4.83, "DD-r²SCAN": 6.21, "HISS": 5.54, "r²SCAN": 3.79}, "doubts_on_the_cross_section": "The coupling along the line is very weak, as it is where symmetry forbids it, so other vibrations, or a band just past the edge, may carry the capture.", "direct_multiphonon_cross_section_at_300_K_cm²": {"HSE06": "under 1e-24", "DD-r²SCAN": "under 1e-24", "HISS": "under 1e-24", "r²SCAN": "under 1e-24"}, "in_HSE06": {"coupling_eV_per_u½Å": 0.0, "coupling_taken_at": "Co_i(+2)", "Sommerfeld_factor_at_300_K": 0.0013}}, "agreement_between_methods": {"the_level_lies": {"in the gap's lower half": "HSE06, DD-r²SCAN, HISS and r²SCAN"}, "the_lower_barrier_on_the_curves_is": {"the hole's": "HSE06, DD-r²SCAN, HISS and r²SCAN"}, "the_electron's_capture_is": {"inverted": "HSE06, DD-r²SCAN, HISS and r²SCAN"}, "the_hole's_capture_is": {"inverted": "HSE06, DD-r²SCAN, HISS and r²SCAN"}, "range_of_λ_among_the_hybrids_as_percent_of_its_mean": 6}, "atoms_in_HSE06": {"orbital_that_takes_the_carrier": "By Löwdin's projections at x = 0.5 and one k-point, which can make like atoms differ, it has 92% on Co1 (mostly d), and 0% on the half of the atoms that is furthest from the defect.", "bonds_and_near_distances_that_change_most_Å_from_+2_to_+1": ["Al1–Co1 2.250 → 2.181", "Al2–Co1 2.250 → 2.181", "O2–Al4 2.028 → 1.959", "O1–Al3 2.028 → 1.959", "O2–Co1 1.978 → 2.046", "O1–Co1 1.978 → 2.046"], "columns": "atom | place at x = 0, in Å from the defect's middle | move to x = 1, in Å | moments at x = 0 and 1, in μB | Bader charges likewise", "nearest_atoms": ["Co1 | 0.00 0.00 0.00 | 0.00 0.00 0.00 | 2.54 1.79 | 1.21 0.59", "O1 | -0.87 1.38 1.12 | -0.06 0.05 0.01 | 0.07 0.03 | -1.65 -1.68", "O2 | 0.87 -1.38 -1.12 | 0.06 -0.05 -0.01 | 0.07 0.03 | -1.65 -1.68", "O3 | 1.63 0.06 1.12 | 0.07 0.02 0.01 | 0.06 0.03 | -1.65 -1.68", "O4 | -1.63 -0.06 -1.12 | -0.07 -0.02 -0.01 | 0.06 0.03 | -1.65 -1.68", "O5 | 0.77 1.46 -1.12 | 0.01 0.06 -0.01 | 0.06 0.03 | -1.65 -1.68", "O6 | -0.77 -1.46 1.12 | -0.01 -0.06 0.01 | 0.06 0.03 | -1.65 -1.68", "Al1 | 0.00 0.01 -2.25 | 0.00 -0.01 0.07 | 0.00 0.00 | 2.58 2.57", "Al2 | 0.00 -0.01 2.25 | 0.00 0.01 -0.07 | 0.00 0.00 | 2.58 2.57"]}, "curves_in_HSE06": {"columns": "x | Q in u½Å | the cell's energy in eV above its own minimum, of Co_i(+2) | of Co_i(+1). Brackets mark a point that the curve leaves out, as one charge's electrons are changing their state there or before it, and a dash one that wasn't obtained.", "points": ["-1.73 | -1.90 | 2.600 | 6.176", "-1.27 | -1.39 | 1.400 | 4.306", "-0.83 | -0.91 | 0.600 | 2.824", "-0.40 | -0.44 | 0.140 | 1.664", "0.00 | 0.00 | 0.000 | 0.850", "0.25 | 0.27 | 0.054 | 0.479", "0.50 | 0.55 | 0.215 | 0.214", "0.75 | 0.82 | 0.484 | 0.054", "1.00 | 1.10 | 0.860 | 0.000", "1.40 | 1.54 | 1.693 | 0.141", "1.83 | 2.01 | 2.878 | 0.601", "2.27 | 2.48 | 4.400 | 1.401", "2.73 | 2.99 | 6.325 | 2.601"]}, "host_crystal": {"primitive_cell_Å": ["-4.7596 0.0000 0.0000", "2.3798 -4.1219 0.0000", "-2.3798 1.3740 4.3321"], "supercell_matrix": [[-2, -3, -1], [0, 2, -1], [3, 0, -1]], "nearest_image_Å": 12.7, "means_over_directions_in_r²SCAN": {"optical_permittivity": 3.1, "static_permittivity": 10.1, "mean_longitudinal_optical_phonon_meV": 108}, "masses_of_one_band_and_valley_in_HSE06": {"electron": {"density_of_states": 0.38, "harmonic_mean": 0.38}, "hole": {"density_of_states": 2.1, "harmonic_mean": 0.9}}}, "run_times": ["HSE06 relaxation and search for lower electronic states in our DFT code, 3 runs (191 atoms): 21 to 51 s each on one H100.", "HSE06 in our DFT code: both charges' relaxations, the points of both curves, and the searches for lower electronic states (191 atoms): 270 s on one H100.", "HSE06 relaxation of the perfect supercell, and band edges in the primitive cell, in our DFT code (190 atoms): 22 s on one H200.", "HSE06 electron–phonon couplings with the band edges in our DFT code (191 atoms): 161 s on one H100.", "DD-r²SCAN in our DFT code: both charges' relaxations, the points of both curves, and the searches for lower electronic states (191 atoms): 367 s on one H100.", "DD-r²SCAN relaxation of the perfect supercell, and band edges in the primitive cell, in our DFT code (190 atoms): 14 s on one H200.", "HISS in our DFT code: both charges' relaxations, the points of both curves, and the searches for lower electronic states (191 atoms): 322 s on one H100.", "HISS relaxation of the perfect supercell, and band edges in the primitive cell, in our DFT code (190 atoms): 28 s on one H200.", "r²SCAN in our DFT code: both charges' relaxations, the points of both curves, and the searches for lower electronic states (191 atoms): 1,444 s on 32 vCPUs (AMD EPYC 9755).", "r²SCAN relaxation of the perfect supercell, and band edges in the primitive cell, in our DFT code (190 atoms): 12 s on 32 vCPUs (AMD EPYC)."]}